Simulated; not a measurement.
{"formula": "CaLaPdGe2", "space_group": "C2/m", "property": "Bader charges", "method": {"name": "r²SCAN, with Bader's analysis of the density", "program": "our DFT code", "known_error": "In our tests on over 100 crystals, our DFT code's and VASP's mean charges of an element differed by 0.01 e in the median, and by about 0.3 e at most, in perchlorates, where our DFT code's match a calculation with all the electrons."}, "notes": ["Sites are numbered by element in the order of the structure's list, and are given only where an element's atoms differ by 0.05 e or more.", "A Bader charge is not an oxidation state: in a salt it's usually smaller, and in an alloy it also counts how the atoms share the space.", "Our own script averages the atoms' charges, and gives any maximum of the density on a bond between two like atoms of a non-metal or metalloid to those atoms.", "Electrons between the atoms, as in an electride, count as an atom's unless the density has a maximum there."], "caution": "The crystal's structure or ground state is in some doubt; see the notes after the results.", "values": {"mean_charges_e": {"Ca": 1.38, "La": 1.57, "Pd": -0.96, "Ge": -0.99}, "charges_of_unlike_sites_e": {"Ge1": -0.71, "Ge2": -1.27}, "mean_basin_volumes_Å3": {"Ca": 14.9, "La": 22.8, "Pd": 24.6, "Ge": 28.1}}, "structure": {"cell": {"a": 10.985, "b": 4.395, "c": 11.415, "beta": 120.71}, "sites": [["Ca", "4i", 0.1942, 0, 0.1018], ["La", "4i", 0.0515, 0, 0.345], ["Pd", "4i", 0.2519, 0, 0.6845], ["Ge", "4i", 0.371, 0, 0.4204], ["Ge", "4i", 0.4941, 0, 0.1098]], "relaxed_in": "r²SCAN", "starting_structure": "a calculated one from the Open Quantum Materials Database"}, "ground_state": {"method": "r²SCAN", "program": "our DFT code", "energy_above_hull_meV_per_atom": 0, "magnetic_order": "none"}, "notes_on_the_results": {"notes": ["The remaining notes are on the crystal's structure and ground state.", "The crystal's relaxation moved far from the starting structure."]}, "run_times": {"this_property": ["Our DFT code, r²SCAN single point with Bader charges (10 atoms, 450 k-points): 19 s on 16 vCPUs (AMD EPYC)."]}}